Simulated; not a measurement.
{"formula": "LaAgSn", "space_group": "P-6m2", "property": "relaxed structure and formation energy", "method": {"name": "r²SCAN", "program": "dft", "known_error": "On alloys and other crystals with few anions or none in our tests, it missed measured formation enthalpies by 0.05 eV per atom and volumes by 1.5% on average. Its competing phases and elements may have used any of our builds. Put on one zero, their energies agreed within 0.13 meV per atom in nine of ten, but about one magnetic run in fifty ended in another state."}, "notes": ["A learned potential took the relaxation's first steps, and DFT finished it. No distortion of lower symmetry was looked for, except any that an order of spins or orbitals brings, so the crystal may be unstable against one.", "The values with spin–orbit coupling rest on a further run, with no atom moved. All the others leave it out.", "The hull is built from a list of measured and predicted phases of these elements, in the same method. Most of those were relaxed by a learned potential and then loosely by DFT, which in a few left the potential's cell as it was.", "In our tests the cohesive energies of 22 transition metals missed by 0.4 eV per atom on average, and a compound carries its elements' errors in proportion.", "The states at the Fermi level are averaged over about 0.1 eV.", "A label such as La1 counts that element's sites, in the structure's order.", "The formation energy is relative to double hcp La, fcc Ag and grey Sn.", "r²SCAN puts grey tin, the reference for Sn, about 0.1 eV per atom too far below white tin, the metal (against the real difference in Mehl et al., arXiv:2010.07168). So a metal's formation energy can be about 0.1 eV too high for each Sn atom, as our fit to measured intermetallics also finds, with a wide scatter. That changes its energy above the hull only where elemental Sn is a competing phase."], "structure": {"cell": {"a": 4.815, "c": 7.997}, "sites": [["La", "1a", 0, 0, 0], ["La", "1b", 0, 0, 0.5], ["Ag", "2h", "1/3", "2/3", 0.2347], ["Sn", "2i", "2/3", "1/3", 0.2544]], "relaxed_in": "r²SCAN", "before_relaxation": {"source": "a guess, made by putting other elements into a known structure and scaling its cell", "space_group": "P-6m2", "cell": {"a": 4.83, "c": 8.095}, "sites": [["La", "1a", 0, 0, 0], ["La", "1b", 0, 0, 0.5], ["Ag", "2h", "1/3", "2/3", 0.222], ["Sn", "2i", "2/3", "1/3", 0.295]]}}, "values": {"formation_energy_eV_per_atom": -0.649, "energy_above_hull_meV_per_atom": 73, "cohesive_energy_eV_per_atom": 4.0, "band_gap_eV": 0.0, "states_at_fermi_level_per_eV_per_atom": 0.6, "unenhanced_sommerfeld_coefficient_mJ_per_K2_per_mol_of_atoms": 1.42, "density_g_per_cm3": 7.56, "volume_Å3_per_atom": 26.76, "magnetic_order": "none", "kind_of_order_is_decided_in_this_method": false, "formation_energy_with_spin_orbit_eV_per_atom": -0.651, "band_gap_with_spin_orbit_eV": 0.0, "states_at_fermi_level_with_spin_orbit_per_eV_per_atom": 0.6, "dimensions_of_bonding": 3, "is_polar": false, "nearest_neighbours_Å": {"Ag–Sn": 2.78, "La–Ag": 3.35, "La–Sn": 3.4}, "neighbours": {"La1": "6 Ag at 3.35 Å, 6 Sn at 3.44 Å and 2 La at 4.00 Å", "La2": "6 Sn at 3.40 Å, 6 Ag at 3.50 Å and 2 La at 4.00 Å", "Ag": "3 Sn at 2.78 Å and 6 La (3 at 3.35 and 3 at 3.50 Å)", "Sn": "3 Ag at 2.78 Å and 6 La (3 at 3.40 and 3 at 3.44 Å)"}, "shortest_distances_of_other_pairs_Å": {"Ag–Ag": 3.75, "Sn–Sn": 3.93}, "lowest_mixture_of_other_formulas": [{"formula": "La3Ag4Sn4", "space_group": "Immm", "share_of_atoms": 0.649, "formation_energy_eV_per_atom": -0.645, "structure_is_from": "the Materials Project"}, {"formula": "La4Sn3", "space_group": "I-43d", "share_of_atoms": 0.227, "formation_energy_eV_per_atom": -0.931, "structure_is_by_analogy": true}, {"formula": "La14Ag51", "space_group": "P-6", "share_of_atoms": 0.124, "formation_energy_eV_per_atom": -0.253, "structure_is_from": "the Materials Project"}], "energy_above_that_mixture_meV_per_atom": 13}, "notes_on_the_results": {"notes": ["Without a learned potential's first steps, DFT ends in a similar structure, which isn't clearly lower.", "The crystal lies 73 meV per atom above another structure of this formula, one built by analogy with a form of PrAgSn, in space group P6_3mc. That structure has a formation energy of −0.722 eV per atom and 26.8 Å³ per atom, and is listed with 6 atoms in its primitive cell. On its own mesh of k-points, that structure's gap is zero in r²SCAN.", "No lower state came from starting with parallel or opposed spins.", "Without a learned potential's first steps, moments of up to 0.08 μB survive, but gain under 1 meV per atom."]}, "run_times": {"relaxation_and_ground_state": ["The learned potential PET-MAD, first guess at the structure, which DFT may not use (6 atoms): 10 s on 4 vCPUs (AMD EPYC).", "r²SCAN single point, 15 runs (6 atoms): from 11 s (320 k-points, light settings) to 51 s (726 k-points, spin-polarised) on 4 vCPUs (Intel Xeon), summing to 5.8 min.", "r²SCAN single point, 6 runs (12 atoms, spin-polarised, light settings): from 18 s (160 k-points) to 1.7 min (192 k-points) on 16 vCPUs, summing to 5.0 min.", "r²SCAN relaxation, 3 runs (6 atoms): from 29 s (144 k-points, 7 steps) to 72 s (320 k-points, 11 steps) on 4 vCPUs (Intel Xeon), summing to 2.3 min.", "r²SCAN relaxation, 4 runs (6 atoms): from 19 s (600 k-points, 6 steps) to 71 s (726 k-points, spin-polarised, 6 steps) on 16 vCPUs (Intel Xeon), summing to 2.3 min.", "r²SCAN single point with band energies (6 atoms, 320 k-points, bands at 138 k-points): 32 s on 4 vCPUs (Intel Xeon).", "r²SCAN single point with density of states (6 atoms, 144 k-points, 1,152-point k-mesh for the density of states): 21 s on 4 vCPUs (Intel Xeon).", "r²SCAN+SOC single point with density of states (6 atoms, 144 k-points, 1,152-point k-mesh for the density of states): 19 s on 16 vCPUs (Intel Xeon).", "Together these used 2.7 vCPU-hours."]}}